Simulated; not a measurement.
{"formula": "Ca2NiRhN2", "space_group": "Pmmm", "property": "Bader charges", "method": {"name": "r²SCAN, with Bader's analysis of the density", "program": "our DFT code", "known_error": "In our tests on over 100 crystals, our DFT code's and VASP's mean charges of an element differed by 0.01 e in the median, and by about 0.3 e at most, in perchlorates, where our DFT code's match a calculation with all the electrons."}, "notes": ["Sites are numbered by element in the order of the structure's list, and are given only where an element's atoms differ by 0.05 e or more.", "A Bader charge is not an oxidation state: in a salt it's usually smaller, and in an alloy it also counts how the atoms share the space.", "Our own script averages the atoms' charges, and gives any maximum of the density on a bond between two like atoms of a non-metal or metalloid to those atoms.", "Electrons between the atoms, as in an electride, count as an atom's unless the density has a maximum there."], "values": {"mean_charges_e": {"Ca": 1.45, "Ni": 0.11, "Rh": -0.16, "N": -1.42}, "charges_of_unlike_sites_e": {"N1": -1.36, "N2": -1.48}, "mean_basin_volumes_Å3": {"Ca": 12.7, "Ni": 17.9, "Rh": 22.9, "N": 13.3}}, "structure": {"cell": {"a": 3.501, "b": 3.735, "c": 7.087}, "sites": [["Ca", "2q", 0, 0, 0.2461], ["Ni", "1f", 0.5, 0.5, 0], ["Rh", "1h", 0.5, 0.5, 0.5], ["N", "1d", 0.5, 0, 0.5], ["N", "1e", 0, 0.5, 0]], "relaxed_in": "r²SCAN", "starting_structure": "a calculated one from the Open Quantum Materials Database"}, "ground_state": {"method": "r²SCAN", "program": "our DFT code", "energy_above_hull_meV_per_atom": 5, "magnetic_order": "none"}, "run_times": {"this_property": ["Our DFT code, r²SCAN single point with Bader charges (6 atoms, 1,008 k-points): 18 s on 4 vCPUs (AMD EPYC)."]}}